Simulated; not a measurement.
{"formula": "Rh2Ge3Se3", "space_group": "R-3", "property": "surface energy and band edges", "of": {"face": "(1 1 -2 0)", "terminations": ["Se, with Ge2Se2 at 0.81 Å beneath it as cut", "Ge, with Ge2Se2 at 0.24 Å beneath it as cut"]}, "method": {"name": "r²SCAN on a slab, with HSE06 for the band edges that are marked so", "program": "dft", "known_error": "In our tests on ten faces, ionisation energies were on average 0.4 eV off in HSE06 and 0.8 in r²SCAN, and up to 1.1 and 1.7 too low (MgO), and seven faces' affinities 0.3 and 0.4 eV off on average, and up to 0.9 and 1.2; the surface energy is untested."}, "notes": ["The band edges given are the crystal's own.", "Broken Ge–Se bonds may be left dangling, and a face that rebonds can have a far lower energy and other band edges.", "The surface stress is rough: in our test on one face of a metal, it went from 0.8 to 1.9 N/m with the mesh and the thickness.", "The slab's two sides differ, so its energy and stress are their means, and any pair of numbers is in the order of the terminations.", "The slab is bare and stoichiometric. A learned potential (PET-OMat) chose its cut and starting positions, from which r²SCAN relaxed it, with its middle held. A reconstruction may have been missed."], "caution": "Some of these results are doubtful; see the notes after them.", "values": {"mean_surface_energy_J_per_m2": 1.14, "ionisation_energy_eV": [4.81, 4.62], "electron_affinity_eV": [4.16, 3.97], "ionisation_energy_hse06_eV": [4.89, 4.77], "electron_affinity_hse06_eV": [3.92, 3.79], "work_function_eV": [4.83, 4.64], "mean_tensile_surface_stress_averaged_over_directions_N_per_m": 0.4, "outer_atoms_move_out_from_slab_middle_A": [{"Se": -0.07}, {"Ge": -0.32}]}, "structure": {"cell": {"a": 12.125, "c": 14.93}, "sites": [["Rh", "6c", 0, 0, 0.2469], ["Rh", "18f", 0.0011, 0.4973, 0.2491], ["Ge", "18f", 0.0106, 0.174, 0.8391], ["Ge", "18f", 0.0587, 0.6036, 0.106], ["Se", "18f", 0.0242, 0.1866, 0.3338], ["Se", "18f", 0.0509, 0.597, 0.5966]], "relaxed_in": "r²SCAN", "starting_structure": "a calculated one from the Materials Project", "slab": {"atoms": 96, "thickness_A": 18.2, "surface_cell": {"a": 8.59, "b": 12.17, "gamma": 89.7}}}, "ground_state": {"method": "r²SCAN", "program": "dft", "energy_above_hull_meV_per_atom": 0, "magnetic_order": "none"}, "notes_on_the_results": {"notes": ["The slab has no gap, because its faces have states of their own or charge passes between them. Moments or a larger reconstruction could open a gap and lower the energy.", "The band edges in HSE06 rest on its gap for the crystal, of 0.97 eV. In our tests on eight semiconductors of Ru or Ir, HSE06's gaps were 0.3 eV wider than measured on average, and r²SCAN's were the nearer in six.", "HSE06 was run on a mesh that is coarse for a slab with no gap, so its band edges are less sure.", "The cut breaks 5.7 Rh–Se (2.50 to 2.55 Å), 3.8 Rh–Ge (2.39 to 2.42 Å) and 1.9 Ge–Se (2.52 to 2.69 Å) bonds per nm², for the two new faces together.", "Another cut of this face gives 1.15 J/m², as the mean of its two sides.", "Another cut of this face gives 1.21 J/m².", "The remaining notes are on the crystal's structure and ground state.", "At its size, the gap in r²SCAN is typically 20 to 40% too narrow, by our tests, and can be under half the real one."]}, "run_times": {"this_property": ["The learned potential PET-OMat, first guess at the structure, which DFT may not use (32 atoms): 7 s on 4 vCPUs (AMD EPYC).", "The learned potential PET-OMat, screening and relaxations of candidate slabs, 3 runs (at most 128 atoms): from 2.3 min (1 face) to 10 min (14 faces) on 16 vCPUs, summing to 16 min.", "r²SCAN single point, 37 runs: from 35 s (64 atoms, 4 k-points, cell with vacuum) to 17 min (96 atoms, 35 k-points, cell with vacuum) on 16 vCPUs (Intel Xeon), summing to 3.4 h.", "r²SCAN single point, 2 runs (32 atoms): 42 s (4×4×4 k-mesh) and 7.7 min (392 k-points) on 4 vCPUs (Intel Xeon).", "r²SCAN relaxation in a fixed cell, 18 runs (cell with vacuum): from 1.8 min (64 atoms, 6 k-points, 9 steps) to 14 min (96 atoms, 15 k-points, 6 steps) on 16 vCPUs, summing to 97 min.", "HSE06 single point with band energies (32 atoms, 32 k-points, bands at 1 k-point): 96 s on 32 vCPUs (Intel Xeon).", "HSE06 single point (32 atoms, 32 k-points): 3.3 min on 32 vCPUs (AMD EPYC).", "r²SCAN single point with band energies, 5 runs: from 14 s (32 atoms, 32 k-points, bands at 1 k-point) to 12 min (96 atoms, 12 k-points, bands at 17 k-points, cell with vacuum) on 16 vCPUs (Intel Xeon), summing to 35 min.", "HSE06 single point, 7 runs (64 atoms, cell with vacuum): from 6.0 min (4 k-points) to 24 min (9 k-points) on 16 vCPUs (Intel Xeon), summing to 98 min.", "Together these used 124 vCPU-hours.", "These runs were for 9 cuts of its faces together."]}}